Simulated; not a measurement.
{"material": "Zr₃Au on 4H-SiC(000-1)", "family": "contacts to silicon carbide", "design": {"semiconductor": "4H-SiC", "face": "(000-1)", "contact": "Zr3Au"}, "name": "Zr₃Au on 4H-SiC(000-1)", "semiconductor": "4H-SiC", "semiconductor_face": "(000-1)", "contact": "Zr3Au", "contact_structure": "relaxed from COD 1510331", "contact_space_group": "Pm-3n", "spin": "none, so any magnetic order is left out", "terminating_element": null, "segregated_element": null, "method": "Periodic cells of alternating semiconductor and contact, each with two interfaces and its own orientation of the contact, which takes the strain. The learned potential PET-MAD chose each cell's endings and arrangement. Our DFT code then relaxed all but the semiconductor's middle in r²SCAN (PAW, 480 eV). A barrier joins r²SCAN's Fermi level to the bulk's HSE06 band edges through the electrostatic potential in that middle, with spin–orbit coupling in the valence edge. It is the named face's, and the interface energy is the mean of that face's and the opposite one's. The interface energy is against the bulk semiconductor and the strained contact, whose strain energy is the learned potential's, at the chemical potentials given, which are in the middle of any range that is left free, and against the pure element for any added atoms. That with no reservoir has each cell at the potentials that favour it least, of those that the two crystals allow. A relaxation has settled once its forces are under 0.12 eV/Å and the next step promises under 0.03 eV, or once they are under 0.35 eV/Å and two steps have gained under 0.03 eV.", "check_against_measurements": {"summary": "This method failed its comparison with measurements on such contacts. Against 8 published barriers of cleanly laid or reacted contacts on bare 6H-SiC, it was 0.39 eV off (root mean square), and 0.18 eV too high on average. Seven more, on oxygen-covered 3C-SiC, were 0.71 eV too low. Over all 15, the difference between two contacts was 0.51 eV off, which is worse than the 0.41 eV of predicting none, and had the right sign in only 12 of 23 pairs that differ by 0.2 eV or more. Most compounds, and interface energies, are unchecked. The calculated gaps are 0.11 to 0.14 eV under the measured ones in Hara's thesis (Kyoto University). So these values are this method's, and aren't known to be a real contact's.", "properties": {}}, "notes": ["on this polar face the barrier is rough, as the potential's slope in the semiconductor's middle is followed in a straight line to the face", "every interface is clean and at 0 K; the search lets the outer 3 to 4 Å of each crystal mix, which for a reactive metal can take up most or all of the contact, as that may be only 11 Å thick", "the search is short and can miss the lowest arrangement, and the barriers have no image lowering or band bending", "the k-mesh is shifted to leave out the zone's centre, so states at a band's very edge aren't sampled; a negative barrier means that the Fermi level lies in the band, and its size is rough", "VASP supplied the band edges' small steps from the k-mesh to the true extrema, and the spin–orbit shift", "the search could add or remove outer atoms, so the element that meets the contact needn't be the one that usually ends this face"], "electron_barrier_eV": 1.15, "hole_barrier_eV": 1.99, "hse06_band_gap_eV": 3.14, "interface_energy_J_per_m2": 1.03, "interface_energy_with_no_reservoir_J_per_m2": 1.16, "values_are": "means over the cells", "cells_without_a_result": 0, "barrier_standard_error_eV": 0.19, "barrier_standard_error_is": "from the 0.27 eV by which such a contact's cells usually scatter", "chemical_potentials_against_the_elements_eV": {"Si": -0.36, "C": -0.36, "Zr": -0.26, "Au": -0.77}, "cells": [{"contact_face": "(210)", "contact_strains_percent": [-0.1, -3.3], "area_angstrom2": 65.5, "formula": "C72Au9Si73Zr31", "electron_barrier_eV": 1.12, "hole_barrier_eV": 2.02, "interface_energy_J_per_m2": 0.94, "rough_electron_barrier_at_the_opposite_face_eV": 1.07, "k_mesh": [6, 2, 1], "largest_force_eV_per_angstrom": 0.234, "relaxation_settled": true, "thickest_mixed_layer_angstrom": 0.4, "contact_atoms": 40, "contact_atoms_over_3.6_angstrom_from_the_semiconductors": 23, "structure_from_the_learned_potential": {"lattice_angstrom": [[4.614, 2.664, 0.0], [-6.152, 10.655, 0.0], [-1.461, 4.662, 35.494]], "species": ["Au", "Zr", "Zr", "Zr", "Zr", "Zr", "Au", "Au", "Zr", "Zr", "Zr", "Zr", "Zr", "Zr", "Si", "Si", "Si", "Si", "Si", "Si", "Si", "Si", "Si", "C", "C", "C", "C", "C", "C", "C", "C", "Si", "Si", "Si", "Si", "Si", "Si", "Si", "Si", "C", "C", "C", "C", "C", "C", "C", "C", "Si", "Si", "Si", "Si", "Si", "Si", "Si", "Si", "C", "C", "C", "C", "C", "C", "C", "C", "Si", "Si", "Si", "Si", "Si", "Si", "Si", "Si", "C", "C", "C", "C", "C", "C", "C", "C", "Si", "Si", "Si", "Si", "Si", "Si", "Si", "Si", "C", "C", "C", "C", "C", "C", "C", "C", "Si", "Si", "Si", "Si", "Si", "Si", "Si", "Si", "C", "C", "C", "C", "C", "C", "C", "C", "Si", "Si", "Si", "Si", "Si", "Si", "Si", "Si", "C", "C", "C", "C", "C", "C", "C", "C", "Si", "Si", "Si", "Si", "Si", "Si", "Si", "Si", "C", "C", "C", "C", "C", "C", "C", "C", "Si", "Si", "Si", "Si", "Si", "Si", "Si", "Si", "C", "C", "C", "C", "C", "C", "C", "C", "Zr", "Zr", "Zr", "Zr", "Zr", "Zr", "Zr", "Au", "Au", "Zr", "Zr", "Zr", "Au", "Zr", "Zr", "Zr", "Au", "Zr", "Zr", "Zr", "Au", "Zr", "Zr", "Zr", "Au", "Zr"], "cartesian_positions_angstrom": [[0.562, 2.603, -15.492], [-1.497, 8.823, -15.389], [-3.774, 7.491, -15.377], [-4.143, 10.709, -15.349], [-1.012, 5.325, -15.3], [3.478, 2.854, -14.885], [0.857, 7.42, -14.58], [-3.144, 9.031, -13.053], [-1.524, 11.564, -12.858], [0.071, 3.457, -12.708], [-1.569, 6.297, -12.533], [1.508, 0.987, -12.515], [1.659, 6.066, -12.443], [-0.078, 8.947, -12.428], [3.133, 3.519, -12.391], [-3.04, 10.639, -10.443], [-4.621, 8.068, -10.408], [-0.009, 5.288, -10.398], [1.522, 7.987, -10.382], [-1.588, 8.006, -10.371], [4.581, 2.66, -10.366], [1.571, 2.696, -10.342], [-1.487, 2.615, -10.322], [-4.604, 11.541, -9.826], [1.545, 6.19, -9.811], [-0.019, 8.91, -9.81], [-1.542, 6.206, -9.805], [-1.551, 11.558, -9.755], [0.019, 3.542, -9.74], [-3.091, 8.903, -9.726], [3.088, 3.543, -9.65], [-0.006, 8.895, -7.903], [-1.54, 6.219, -7.896], [1.541, 6.21, -7.891], [-4.608, 11.54, -7.89], [-1.544, 11.546, -7.861], [-3.081, 8.89, -7.857], [0.009, 3.55, -7.845], [3.083, 3.547, -7.798], [0.002, 7.109, -7.292], [-1.54, 4.442, -7.273], [-3.077, 7.103, -7.274], [-4.622, 9.775, -7.254], [-1.535, 9.771, -7.256], [0.017, 1.777, -7.24], [-3.082, 12.418, -7.238], [1.536, 4.45, -7.238], [-3.078, 12.424, -5.341], [0.008, 1.778, -5.34], [-1.536, 9.767, -5.353], [-4.616, 9.771, -5.35], [-0.001, 7.108, -5.367], [-3.076, 7.103, -5.362], [1.536, 4.449, -5.34], [-1.54, 4.444, -5.357], [-1.536, 11.542, -4.722], [1.538, 0.887, -4.715], [0.001, 8.88, -4.73], [-3.076, 8.879, -4.73], [1.535, 6.224, -4.727], [-1.536, 6.219, -4.734], [3.076, 3.552, -4.725], [-0.002, 3.556, -4.724], [-1.538, 11.543, -2.832], [1.538, 0.888, -2.832], [0.0, 8.879, -2.832], [-3.076, 8.879, -2.832], [1.538, 6.215, -2.832], [-1.538, 6.215, -2.832], [3.076, 3.552, -2.832], [0.0, 3.552, -2.832], [0.0, 10.655, -2.209], [-3.076, 10.655, -2.209], [-3.076, 5.327, -2.209], [-1.538, 7.991, -2.209], [-1.538, 2.664, -2.209], [0.0, 5.327, -2.209], [0.0, 0.0, -2.209], [1.538, 2.664, -2.209], [0.0, 10.655, -0.315], [-3.076, 10.655, -0.315], [-3.076, 5.327, -0.315], [-1.538, 7.991, -0.315], [-1.538, 2.664, -0.315], [0.0, 5.327, -0.315], [0.0, 0.0, -0.315], [1.538, 2.664, -0.315], [-1.538, 11.543, 0.315], [1.538, 0.888, 0.315], [0.0, 8.879, 0.315], [-3.076, 8.879, 0.315], [1.538, 6.215, 0.315], [-1.538, 6.215, 0.315], [3.076, 3.552, 0.315], [0.0, 3.552, 0.315], [-1.538, 11.543, 2.203], [1.538, 0.888, 2.203], [0.0, 8.879, 2.203], [-3.076, 8.879, 2.203], [1.538, 6.215, 2.203], [-1.538, 6.215, 2.203], [3.076, 3.552, 2.203], [0.0, 3.552, 2.203], [-3.076, 12.431, 2.826], [0.0, 1.776, 2.826], [-1.538, 9.767, 2.826], [-4.614, 9.767, 2.826], [0.0, 7.103, 2.826], [-3.076, 7.103, 2.826], [1.538, 4.44, 2.826], [-1.538, 4.44, 2.826], [-3.075, 12.432, 4.715], [0.001, 1.778, 4.718], [-1.539, 9.764, 4.719], [-4.613, 9.765, 4.718], [-0.0, 7.101, 4.719], [-3.077, 7.101, 4.721], [1.537, 4.441, 4.718], [-1.538, 4.44, 4.722], [-1.54, 11.541, 5.348], [1.54, 0.89, 5.35], [-0.002, 8.873, 5.355], [-3.076, 8.875, 5.356], [1.538, 6.213, 5.358], [-1.536, 6.214, 5.359], [3.074, 3.555, 5.351], [0.0, 3.554, 5.363], [3.076, 3.557, 7.224], [-4.608, 11.542, 7.226], [-1.544, 11.533, 7.227], [1.54, 6.218, 7.238], [0.003, 3.559, 7.245], [-1.537, 6.218, 7.243], [-0.006, 8.866, 7.239], [-3.082, 8.866, 7.24], [-0.002, 0.007, 7.83], [-0.014, 10.64, 7.847], [-3.067, 5.32, 7.862], [-3.082, 10.644, 7.859], [1.543, 2.666, 7.865], [-1.534, 2.667, 7.876], [0.004, 5.335, 7.884], [-1.543, 7.984, 7.885], [-6.147, 10.647, 9.701], [-0.048, 10.601, 9.736], [1.573, 2.682, 9.75], [-3.069, 5.34, 9.751], [-3.064, 10.612, 9.751], [-1.545, 2.674, 9.764], [0.018, 5.35, 9.781], [-1.562, 8.011, 9.793], [-1.555, 11.559, 10.344], [-4.601, 11.526, 10.366], [-3.141, 8.833, 10.387], [0.028, 3.577, 10.408], [0.016, 8.846, 10.397], [3.094, 3.551, 10.409], [1.554, 6.229, 10.445], [-1.554, 6.232, 10.44], [0.064, 1.786, 12.007], [-4.707, 9.663, 12.084], [-3.057, 12.29, 12.142], [-1.421, 4.475, 12.17], [-0.06, 7.112, 12.195], [-3.28, 7.134, 12.271], [1.643, 4.522, 12.337], [-1.742, 9.642, 12.814], [-0.22, 0.48, 14.275], [-2.86, 5.203, 14.634], [1.772, 2.502, 14.929], [-1.274, 7.839, 14.962], [0.214, 5.228, 14.936], [-1.446, 11.126, 15.088], [-3.821, 9.897, 15.181], [-1.436, 2.843, 15.499], [-3.874, 7.114, 16.498], [-0.212, 0.748, 17.042], [-1.474, 5.583, 17.523], [0.822, 6.903, 17.514], [-3.409, 11.639, 17.617], [-1.848, 8.915, 17.635], [1.169, 3.648, 17.508], [-5.109, 9.224, 18.17], [-1.438, 2.85, 18.804], [-3.872, 7.086, 19.564]]}, "structure_relaxed_in_r2scan": {"lattice_angstrom": [[4.614, 2.664, 0.0], [-6.152, 10.655, 0.0], [-1.657, 4.855, 35.474]], "species": ["Au", "Zr", "Zr", "Zr", "Zr", "Zr", "Au", "Au", "Zr", "Zr", "Zr", "Zr", "Zr", "Zr", "Si", "Si", "Si", "Si", "Si", "Si", "Si", "Si", "Si", "C", "C", "C", "C", "C", "C", "C", "C", "Si", "Si", "Si", "Si", "Si", "Si", "Si", "Si", "C", "C", "C", "C", "C", "C", "C", "C", "Si", "Si", "Si", "Si", "Si", "Si", "Si", "Si", "C", "C", "C", "C", "C", "C", "C", "C", "Si", "Si", "Si", "Si", "Si", "Si", "Si", "Si", "C", "C", "C", "C", "C", "C", "C", "C", "Si", "Si", "Si", "Si", "Si", "Si", "Si", "Si", "C", "C", "C", "C", "C", "C", "C", "C", "Si", "Si", "Si", "Si", "Si", "Si", "Si", "Si", "C", "C", "C", "C", "C", "C", "C", "C", "Si", "Si", "Si", "Si", "Si", "Si", "Si", "Si", "C", "C", "C", "C", "C", "C", "C", "C", "Si", "Si", "Si", "Si", "Si", "Si", "Si", "Si", "C", "C", "C", "C", "C", "C", "C", "C", "Si", "Si", "Si", "Si", "Si", "Si", "Si", "Si", "C", "C", "C", "C", "C", "C", "C", "C", "Zr", "Zr", "Zr", "Zr", "Zr", "Zr", "Zr", "Au", "Au", "Zr", "Zr", "Zr", "Au", "Zr", "Zr", "Zr", "Au", "Zr", "Zr", "Zr", "Au", "Zr", "Zr", "Zr", "Au", "Zr"], "cartesian_positions_angstrom": [[0.689, 2.4, -15.438], [-1.437, 8.731, -15.426], [-3.73, 7.403, -15.42], [-4.021, 10.576, -15.351], [-0.944, 5.258, -15.226], [3.774, 2.391, -15.012], [0.897, 7.41, -14.512], [-3.126, 8.951, -13.031], [-1.54, 11.56, -12.645], [0.01, 3.42, -12.73], [-1.576, 6.28, -12.479], [1.489, 0.988, -12.528], [1.613, 6.076, -12.361], [-0.106, 8.947, -12.389], [2.903, 3.627, -12.797], [-3.058, 10.636, -10.421], [-4.604, 8.064, -10.378], [-0.04, 5.281, -10.383], [1.509, 7.988, -10.379], [-1.603, 8.018, -10.36], [4.599, 2.66, -10.392], [1.562, 2.702, -10.38], [-1.465, 2.621, -10.344], [-4.61, 11.55, -9.794], [1.545, 6.177, -9.797], [-0.028, 8.904, -9.778], [-1.558, 6.215, -9.768], [-1.551, 11.559, -9.736], [0.023, 3.54, -9.711], [-3.096, 8.908, -9.703], [3.096, 3.543, -9.703], [-0.007, 8.891, -7.89], [-1.539, 6.213, -7.883], [1.536, 6.2, -7.897], [-4.615, 11.546, -7.881], [-1.548, 11.547, -7.854], [-3.086, 8.89, -7.849], [0.011, 3.547, -7.844], [3.081, 3.544, -7.84], [0.001, 7.105, -7.279], [-1.544, 4.434, -7.266], [-3.073, 7.1, -7.258], [-4.624, 9.778, -7.239], [-1.538, 9.768, -7.244], [0.003, 1.777, -7.235], [-3.087, 12.426, -7.234], [1.542, 4.442, -7.239], [-3.079, 12.43, -5.344], [0.011, 1.778, -5.344], [-1.538, 9.775, -5.352], [-4.622, 9.777, -5.345], [0.002, 7.117, -5.369], [-3.072, 7.113, -5.36], [1.548, 4.445, -5.35], [-1.538, 4.441, -5.361], [-1.54, 11.548, -4.717], [1.54, 0.892, -4.714], [0.004, 8.892, -4.726], [-3.08, 8.889, -4.725], [1.535, 6.223, -4.728], [-1.534, 6.219, -4.734], [3.084, 3.556, -4.721], [0.004, 3.56, -4.726], [-1.538, 11.543, -2.832], [1.538, 0.888, -2.832], [0.0, 8.879, -2.832], [-3.076, 8.879, -2.832], [1.538, 6.215, -2.832], [-1.538, 6.215, -2.832], [3.076, 3.552, -2.832], [0.0, 3.552, -2.832], [0.0, 10.655, -2.209], [-3.076, 10.655, -2.209], [-3.076, 5.327, -2.209], [-1.538, 7.991, -2.209], [-1.538, 2.664, -2.209], [0.0, 5.327, -2.209], [0.0, 0.0, -2.209], [1.538, 2.664, -2.209], [0.0, 10.655, -0.315], [-3.076, 10.655, -0.315], [-3.076, 5.327, -0.315], [-1.538, 7.991, -0.315], [-1.538, 2.664, -0.315], [0.0, 5.327, -0.315], [0.0, 0.0, -0.315], [1.538, 2.664, -0.315], [-1.538, 11.543, 0.315], [1.538, 0.888, 0.315], [0.0, 8.879, 0.315], [-3.076, 8.879, 0.315], [1.538, 6.215, 0.315], [-1.538, 6.215, 0.315], [3.076, 3.552, 0.315], [0.0, 3.552, 0.315], [-1.538, 11.543, 2.203], [1.538, 0.888, 2.203], [0.0, 8.879, 2.203], [-3.076, 8.879, 2.203], [1.538, 6.215, 2.203], [-1.538, 6.215, 2.203], [3.076, 3.552, 2.203], [0.0, 3.552, 2.203], [-3.076, 12.431, 2.826], [0.0, 1.776, 2.826], [-1.538, 9.767, 2.826], [-4.614, 9.767, 2.826], [0.0, 7.103, 2.826], [-3.076, 7.103, 2.826], [1.538, 4.44, 2.826], [-1.538, 4.44, 2.826], [-3.083, 12.436, 4.715], [0.005, 1.78, 4.722], [-1.535, 9.77, 4.718], [-4.614, 9.761, 4.717], [0.002, 7.097, 4.718], [-3.081, 7.104, 4.719], [1.538, 4.44, 4.719], [-1.538, 4.443, 4.722], [-1.549, 11.55, 5.345], [1.539, 0.883, 5.351], [-0.001, 8.869, 5.35], [-3.072, 8.88, 5.351], [1.541, 6.212, 5.356], [-1.539, 6.219, 5.353], [3.077, 3.559, 5.353], [-0.002, 3.557, 5.362], [3.076, 3.56, 7.24], [-4.609, 11.546, 7.237], [-1.544, 11.538, 7.23], [1.542, 6.22, 7.245], [0.002, 3.557, 7.257], [-1.53, 6.218, 7.244], [-0.008, 8.868, 7.238], [-3.084, 8.872, 7.24], [-0.002, 0.012, 7.841], [-0.016, 10.642, 7.839], [-3.062, 5.325, 7.855], [-3.08, 10.65, 7.856], [1.543, 2.668, 7.874], [-1.538, 2.668, 7.886], [0.008, 5.334, 7.89], [-1.548, 7.986, 7.872], [-6.144, 10.638, 9.727], [-0.048, 10.617, 9.731], [1.57, 2.671, 9.767], [-3.069, 5.337, 9.75], [-3.057, 10.611, 9.756], [-1.542, 2.679, 9.789], [0.011, 5.343, 9.797], [-1.554, 8.021, 9.783], [-1.549, 11.562, 10.348], [-4.592, 11.526, 10.388], [-3.132, 8.841, 10.363], [0.022, 3.565, 10.434], [0.022, 8.852, 10.374], [3.086, 3.55, 10.43], [1.546, 6.236, 10.453], [-1.547, 6.233, 10.448], [0.05, 1.748, 12.024], [-4.663, 9.671, 12.123], [-2.99, 12.279, 12.172], [-1.476, 4.488, 12.216], [-0.041, 7.1, 12.194], [-3.237, 7.172, 12.172], [1.57, 4.499, 12.269], [-1.604, 9.636, 12.922], [-0.23, 0.399, 14.288], [-3.138, 5.39, 14.641], [1.681, 2.551, 14.832], [-1.509, 7.731, 14.963], [0.116, 5.297, 14.896], [-1.408, 11.07, 15.206], [-3.864, 9.994, 15.309], [-1.528, 2.885, 15.216], [-3.95, 7.136, 16.745], [-0.302, 0.76, 17.006], [-1.546, 5.582, 17.508], [0.734, 6.943, 17.506], [-3.497, 11.668, 17.644], [-1.913, 8.92, 17.75], [1.119, 3.645, 17.43], [-5.183, 9.233, 18.276], [-1.489, 2.832, 18.535], [-3.92, 7.04, 19.997]]}}, {"contact_face": "(111)", "contact_strains_percent": [4.5, 4.5], "area_angstrom2": 57.4, "formula": "C63Au9Si63Zr30", "electron_barrier_eV": 1.18, "hole_barrier_eV": 1.95, "interface_energy_J_per_m2": 1.11, "rough_electron_barrier_at_the_opposite_face_eV": 1.07, "k_mesh": [4, 4, 1], "largest_force_eV_per_angstrom": 0.104, "relaxation_settled": true, "thickest_mixed_layer_angstrom": 0.0, "contact_atoms": 39, "contact_atoms_over_3.6_angstrom_from_the_semiconductors": 25, "structure_from_the_learned_potential": {"lattice_angstrom": [[6.152, 5.327, 0.0], [-7.689, 2.664, 0.0], [-1.56, 2.629, 37.18]], "species": ["Zr", "Zr", "Zr", "Au", "Au", "Zr", "Zr", "Zr", "Zr", "Zr", "Zr", "Si", "Si", "Si", "Si", "Si", "Si", "Si", "C", "C", "C", "C", "C", "C", "C", "Si", "Si", "Si", "Si", "Si", "Si", "Si", "C", "C", "C", "C", "C", "C", "C", "Si", "Si", "Si", "Si", "Si", "Si", "Si", "C", "C", "C", "C", "C", "C", "C", "Si", "Si", "Si", "Si", "Si", "Si", "Si", "C", "C", "C", "C", "C", "C", "C", "Si", "Si", "Si", "Si", "Si", "Si", "Si", "C", "C", "C", "C", "C", "C", "C", "Si", "Si", "Si", "Si", "Si", "Si", "Si", "C", "C", "C", "C", "C", "C", "C", "Si", "Si", "Si", "Si", "Si", "Si", "Si", "C", "C", "C", "C", "C", "C", "C", "Si", "Si", "Si", "Si", "Si", "Si", "Si", "C", "C", "C", "C", "C", "C", "C", "Si", "Si", "Si", "Si", "Si", "Si", "Si", "C", "C", "C", "C", "C", "C", "C", "Zr", "Zr", "Zr", "Zr", "Zr", "Zr", "Au", "Au", "Zr", "Zr", "Zr", "Au", "Zr", "Zr", "Zr", "Au", "Zr", "Zr", "Zr", "Au", "Zr", "Zr", "Zr", "Au", "Zr", "Zr", "Zr", "Au"], "cartesian_positions_angstrom": [[-4.449, 4.723, -15.091], [0.171, 6.85, -15.092], [-0.296, 1.787, -15.091], [3.08, 5.351, -14.503], [-6.144, 3.561, -13.065], [-1.65, 6.223, -12.693], [-3.014, 3.444, -12.706], [0.069, 3.659, -12.691], [1.518, 6.302, -12.396], [3.025, 3.496, -12.4], [-1.441, 0.873, -12.4], [-3.05, 5.31, -10.381], [-1.536, 2.695, -10.38], [-0.024, 5.318, -10.378], [1.487, 2.626, -10.372], [-1.475, 7.968, -10.369], [-4.621, 2.733, -10.371], [3.079, 5.331, -10.341], [3.068, 3.529, -9.8], [1.523, 6.239, -9.799], [-1.511, 0.894, -9.797], [-3.066, 3.559, -9.754], [-0.01, 3.558, -9.76], [-1.537, 6.205, -9.758], [-6.151, 3.554, -9.688], [3.073, 3.545, -7.888], [-1.528, 0.893, -7.886], [1.532, 6.226, -7.887], [-3.073, 3.555, -7.859], [-0.002, 3.556, -7.862], [-1.539, 6.216, -7.86], [-6.152, 3.555, -7.828], [-3.076, 1.774, -7.273], [1.54, 4.445, -7.274], [4.609, 4.444, -7.274], [-1.538, 4.443, -7.251], [-4.608, 4.445, -7.247], [-0.006, 1.784, -7.247], [-0.001, 7.099, -7.248], [-0.003, 1.778, -5.346], [1.541, 4.442, -5.358], [-4.611, 4.443, -5.347], [4.612, 4.442, -5.359], [-3.076, 1.774, -5.358], [-1.537, 4.441, -5.348], [0.001, 7.101, -5.347], [-6.151, 3.552, -4.726], [3.077, 3.555, -4.728], [-3.074, 3.55, -4.727], [-1.54, 6.218, -4.727], [-1.54, 0.888, -4.727], [0.002, 3.555, -4.727], [1.54, 6.214, -4.727], [-6.152, 3.552, -2.832], [3.076, 3.552, -2.832], [-3.076, 3.552, -2.832], [-1.538, 6.215, -2.832], [-1.538, 0.888, -2.832], [0.0, 3.552, -2.832], [1.538, 6.215, -2.832], [-4.614, 2.664, -2.209], [-3.076, 5.327, -2.209], [-1.538, 2.664, -2.209], [0.0, 5.327, -2.209], [0.0, 0.0, -2.209], [1.538, 2.664, -2.209], [3.076, 5.327, -2.209], [-4.614, 2.664, -0.315], [-3.076, 5.327, -0.315], [-1.538, 2.664, -0.315], [0.0, 5.327, -0.315], [0.0, 0.0, -0.315], [1.538, 2.664, -0.315], [3.076, 5.327, -0.315], [-6.152, 3.552, 0.315], [3.076, 3.552, 0.315], [-3.076, 3.552, 0.315], [-1.538, 6.215, 0.315], [-1.538, 0.888, 0.315], [0.0, 3.552, 0.315], [1.538, 6.215, 0.315], [-6.152, 3.552, 2.203], [3.076, 3.552, 2.203], [-3.076, 3.552, 2.203], [-1.538, 6.215, 2.203], [-1.538, 0.888, 2.203], [0.0, 3.552, 2.203], [1.538, 6.215, 2.203], [0.0, 1.776, 2.826], [1.538, 4.44, 2.826], [-4.614, 4.44, 2.826], [4.614, 4.44, 2.826], [-3.076, 1.776, 2.826], [-1.538, 4.44, 2.826], [0.0, 7.103, 2.826], [0.001, 1.772, 4.718], [1.54, 4.441, 4.718], [-4.615, 4.44, 4.72], [4.614, 4.439, 4.722], [-3.075, 1.776, 4.72], [-1.54, 4.44, 4.718], [-0.0, 7.102, 4.721], [-6.151, 3.548, 5.358], [3.075, 3.552, 5.358], [-3.079, 3.551, 5.357], [-1.538, 6.214, 5.358], [-1.537, 0.887, 5.358], [0.0, 3.551, 5.342], [1.539, 6.216, 5.357], [-0.0, 3.549, 7.213], [1.543, 6.212, 7.238], [-6.156, 3.546, 7.239], [-3.078, 3.555, 7.238], [-1.536, 0.889, 7.241], [-1.536, 6.21, 7.241], [3.072, 3.549, 7.241], [-1.535, 2.675, 7.85], [0.01, 5.315, 7.851], [1.524, 2.658, 7.851], [3.079, 5.328, 7.868], [-3.08, 5.327, 7.869], [-1.538, 7.985, 7.869], [-4.614, 2.661, 7.878], [0.013, 5.287, 9.742], [-1.511, 2.691, 9.742], [1.499, 2.67, 9.743], [3.095, 5.286, 9.762], [6.109, 5.33, 9.762], [-3.05, 5.36, 9.763], [-4.614, 2.662, 9.769], [-1.507, 6.186, 10.38], [-1.529, 0.927, 10.379], [3.037, 3.536, 10.381], [-3.057, 3.559, 10.404], [-6.169, 3.56, 10.406], [1.538, 6.192, 10.406], [0.0, 3.549, 10.453], [-0.109, 7.062, 12.014], [-2.986, 1.698, 12.016], [-4.586, 4.55, 12.016], [-1.584, 4.366, 12.344], [0.086, 1.763, 12.346], [1.501, 4.51, 12.348], [4.612, 4.433, 12.842], [-4.623, 2.654, 14.128], [-1.707, 1.21, 14.766], [2.861, 3.221, 14.764], [-1.167, 6.188, 14.772], [-0.006, 3.543, 15.183], [1.951, 6.004, 16.111], [-3.115, 3.99, 16.116], [-6.528, 3.278, 16.121], [4.606, 4.427, 16.923], [-0.367, 5.499, 17.651], [-1.528, 2.239, 17.659], [1.881, 2.876, 17.652], [-4.618, 2.648, 18.428], [-2.712, 5.119, 19.191], [-0.033, 0.392, 19.193], [2.72, 5.086, 19.196], [-0.008, 3.536, 19.9], [-5.022, 4.638, 20.736], [0.001, 6.632, 20.74], [-2.7, 1.995, 20.744], [4.603, 4.42, 21.678]]}, "structure_relaxed_in_r2scan": {"lattice_angstrom": [[6.152, 5.327, 0.0], [-7.689, 2.664, 0.0], [-1.534, 2.671, 37.248]], "species": ["Zr", "Zr", "Zr", "Au", "Au", "Zr", "Zr", "Zr", "Zr", "Zr", "Zr", "Si", "Si", "Si", "Si", "Si", "Si", "Si", "C", "C", "C", "C", "C", "C", "C", "Si", "Si", "Si", "Si", "Si", "Si", "Si", "C", "C", "C", "C", "C", "C", "C", "Si", "Si", "Si", "Si", "Si", "Si", "Si", "C", "C", "C", "C", "C", "C", "C", "Si", "Si", "Si", "Si", "Si", "Si", "Si", "C", "C", "C", "C", "C", "C", "C", "Si", "Si", "Si", "Si", "Si", "Si", "Si", "C", "C", "C", "C", "C", "C", "C", "Si", "Si", "Si", "Si", "Si", "Si", "Si", "C", "C", "C", "C", "C", "C", "C", "Si", "Si", "Si", "Si", "Si", "Si", "Si", "C", "C", "C", "C", "C", "C", "C", "Si", "Si", "Si", "Si", "Si", "Si", "Si", "C", "C", "C", "C", "C", "C", "C", "Si", "Si", "Si", "Si", "Si", "Si", "Si", "C", "C", "C", "C", "C", "C", "C", "Zr", "Zr", "Zr", "Zr", "Zr", "Zr", "Au", "Au", "Zr", "Zr", "Zr", "Au", "Zr", "Zr", "Zr", "Au", "Zr", "Zr", "Zr", "Au", "Zr", "Zr", "Zr", "Au", "Zr", "Zr", "Zr", "Au"], "cartesian_positions_angstrom": [[-4.47, 4.752, -15.144], [0.19, 6.801, -15.164], [-0.382, 1.767, -15.129], [3.074, 5.312, -14.48], [-6.173, 3.541, -13.116], [-1.773, 6.227, -12.975], [-2.975, 3.353, -12.944], [0.11, 3.737, -12.935], [1.494, 6.286, -12.376], [3.031, 3.471, -12.372], [-1.464, 0.881, -12.364], [-3.004, 5.312, -10.411], [-1.555, 2.733, -10.412], [-0.053, 5.28, -10.413], [1.431, 2.635, -10.408], [-1.452, 7.906, -10.413], [-4.581, 2.774, -10.411], [3.072, 5.324, -10.355], [3.061, 3.515, -9.822], [1.514, 6.247, -9.826], [-1.498, 0.891, -9.831], [-3.057, 3.581, -9.704], [-0.03, 3.552, -9.704], [-1.521, 6.189, -9.696], [-6.149, 3.551, -9.726], [3.072, 3.537, -7.904], [-1.522, 0.89, -7.908], [1.528, 6.226, -7.905], [-3.068, 3.559, -7.841], [-0.009, 3.553, -7.841], [-1.534, 6.207, -7.837], [-6.151, 3.551, -7.858], [-3.073, 1.767, -7.275], [1.543, 4.446, -7.273], [4.605, 4.442, -7.272], [-1.537, 4.44, -7.21], [-4.614, 4.442, -7.24], [-0.002, 1.773, -7.242], [0.004, 7.103, -7.239], [-0.004, 1.773, -5.35], [1.542, 4.443, -5.364], [-4.614, 4.444, -5.349], [4.608, 4.443, -5.363], [-3.075, 1.771, -5.364], [-1.538, 4.44, -5.333], [0.005, 7.102, -5.349], [-6.152, 3.552, -4.721], [3.076, 3.555, -4.724], [-3.079, 3.547, -4.721], [-1.54, 6.22, -4.721], [-1.541, 0.887, -4.724], [0.005, 3.551, -4.721], [1.541, 6.214, -4.724], [-6.152, 3.552, -2.832], [3.076, 3.552, -2.832], [-3.076, 3.552, -2.832], [-1.538, 6.215, -2.832], [-1.538, 0.888, -2.832], [0.0, 3.552, -2.832], [1.538, 6.215, -2.832], [-4.614, 2.664, -2.209], [-3.076, 5.327, -2.209], [-1.538, 2.664, -2.209], [0.0, 5.327, -2.209], [0.0, 0.0, -2.209], [1.538, 2.664, -2.209], [3.076, 5.327, -2.209], [-4.614, 2.664, -0.315], [-3.076, 5.327, -0.315], [-1.538, 2.664, -0.315], [0.0, 5.327, -0.315], [0.0, 0.0, -0.315], [1.538, 2.664, -0.315], [3.076, 5.327, -0.315], [-6.152, 3.552, 0.315], [3.076, 3.552, 0.315], [-3.076, 3.552, 0.315], [-1.538, 6.215, 0.315], [-1.538, 0.888, 0.315], [0.0, 3.552, 0.315], [1.538, 6.215, 0.315], [-6.152, 3.552, 2.203], [3.076, 3.552, 2.203], [-3.076, 3.552, 2.203], [-1.538, 6.215, 2.203], [-1.538, 0.888, 2.203], [0.0, 3.552, 2.203], [1.538, 6.215, 2.203], [0.0, 1.776, 2.826], [1.538, 4.44, 2.826], [-4.614, 4.44, 2.826], [4.614, 4.44, 2.826], [-3.076, 1.776, 2.826], [-1.538, 4.44, 2.826], [0.0, 7.103, 2.826], [0.0, 1.774, 4.719], [1.539, 4.441, 4.719], [-4.615, 4.44, 4.721], [4.614, 4.44, 4.724], [-3.075, 1.777, 4.722], [-1.54, 4.44, 4.719], [0.0, 7.102, 4.722], [-6.151, 3.548, 5.354], [3.074, 3.552, 5.355], [-3.079, 3.553, 5.354], [-1.538, 6.214, 5.355], [-1.537, 0.889, 5.355], [-0.0, 3.552, 5.339], [1.54, 6.218, 5.354], [0.0, 3.552, 7.218], [1.545, 6.214, 7.243], [-6.156, 3.547, 7.243], [-3.078, 3.559, 7.244], [-1.536, 0.892, 7.247], [-1.535, 6.212, 7.247], [3.071, 3.55, 7.246], [-1.536, 2.681, 7.849], [0.014, 5.317, 7.848], [1.521, 2.657, 7.85], [3.078, 5.329, 7.868], [-3.08, 5.329, 7.87], [-1.537, 7.988, 7.868], [-4.614, 2.664, 7.878], [0.012, 5.302, 9.74], [-1.518, 2.691, 9.74], [1.509, 2.666, 9.743], [3.099, 5.29, 9.766], [6.11, 5.324, 9.766], [-3.06, 5.366, 9.769], [-4.615, 2.666, 9.775], [-1.503, 6.192, 10.365], [-1.533, 0.931, 10.365], [3.036, 3.532, 10.371], [-3.065, 3.563, 10.42], [-6.166, 3.558, 10.42], [1.54, 6.201, 10.419], [0.002, 3.555, 10.446], [-0.128, 7.085, 12.058], [-2.985, 1.689, 12.04], [-4.576, 4.559, 12.074], [-1.573, 4.4, 12.297], [0.067, 1.775, 12.307], [1.518, 4.505, 12.305], [4.625, 4.436, 12.983], [-4.613, 2.628, 14.137], [-1.695, 1.335, 14.771], [2.77, 3.239, 14.774], [-1.073, 6.094, 14.762], [0.004, 3.536, 15.232], [1.978, 6.029, 16.175], [-3.147, 4.028, 16.138], [-6.531, 3.238, 16.144], [4.614, 4.437, 16.935], [-0.393, 5.52, 17.653], [-1.512, 2.229, 17.657], [1.872, 2.909, 17.628], [-4.631, 2.661, 18.429], [-2.706, 5.097, 19.184], [-0.018, 0.415, 19.157], [2.726, 5.072, 19.224], [-0.024, 3.535, 19.923], [-5.031, 4.635, 20.732], [-0.004, 6.645, 20.745], [-2.733, 2.042, 20.704], [4.611, 4.431, 21.585]]}}], "notes_on_the_results": {"notes": ["the search could add or remove atoms at the chemical potentials given, as if from a reservoir, and the interface energy includes what that gained; had the two crystals been their only source, with pure elements left over, the same cells would give 1.16 J/m², or less if those elements reacted in turn"]}, "run_times": ["structure search with the learned potential PET-MAD, 2 runs (165 to 185 atoms): 813 to 1,326 s each on 16 vCPUs (AMD EPYC).", "r²SCAN relaxation in our DFT code, 2 runs (165 to 185 atoms): 192 to 661 s each on 16 vCPUs (AMD EPYC).", "r²SCAN single point in our DFT code (185 atoms): 488 s on 16 vCPUs (AMD EPYC).", "r²SCAN single point in our DFT code (165 atoms): 176 s on 16 vCPUs (AMD EPYC)."]}